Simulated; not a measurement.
{"formula": "Si3N4", "space_group": "P6_3/m", "property": "a dopant's or impurity's charge states, levels and formation energy", "of": {"defect": "interstitial Mn"}, "series": ["Guests between the atoms in Si3N4 (P6_3/m)", "Mn between the atoms in different crystals"], "results": {"r²SCAN": {"method": {"name": "r²SCAN supercell at one k-point, searched from several starting structures in PBEsol, with more supplied afterwards, corrected for its size, and set against HSE06's band edges, with the energies of the states that are stable or nearly so from a larger supercell of 168 atoms", "program": "VASP 6.6.1 for the supercells and the alignment of the band edges, and our DFT code for the host's permittivities, gap in HSE06 and competing phases, with our own scripts for the search, the relaxations and the size correction", "known_error": "As it's run here, against 10 measured levels of interstitials (all in Si or Ge), this method was 0.08 eV off on average, or 7% of the gap (18% at worst), where guessing mid-gap is 27% off. Any that it didn't find in the gap (2) count as at its edge. That passed our mark. The tests of the method as it's run here weren't blind: the calculation, and our rules for which values count, were refined after results on those cases had been seen, though nothing was fitted to them. Formation energies were checked only for 8 interstitial 3d metals in Si, and were 0.43 eV (16%) from measured ones on average, and mostly too low.", "formation_energies": "They are VASP's, all lowered by 0.04 eV, which is our DFT code's difference from it on single points at a charge of +1, each with its own elements. That is because VASP's PAW files here are lighter. At a charge of −4 the shifted energy still lies about 0.11 eV above our DFT code's."}, "values": {"host_band_gap_in_HSE06_eV": 5.77, "stable_charges": [2, 1, 0, -1, -2, -3, -4], "transition_levels": [{"charges": "+2/+1", "above_valence_band_eV": 2.79, "below_conduction_band_eV": 2.98}, {"charges": "+1/0", "above_valence_band_eV": 4.29, "below_conduction_band_eV": 1.48}, {"charges": "0/-1", "above_valence_band_eV": 4.75, "below_conduction_band_eV": 1.02}, {"charges": "-1/-2", "above_valence_band_eV": 4.79, "below_conduction_band_eV": 0.97}, {"charges": "-2/-3", "above_valence_band_eV": 5.42, "below_conduction_band_eV": 0.34}, {"charges": "-3/-4", "above_valence_band_eV": 5.46, "below_conduction_band_eV": 0.3}], "formation_energy_with_fermi_level_at_valence_band_top_eV": {"+2": -2.03, "+1": 0.76, "0": 5.04, "-1": 9.79, "-2": 14.58, "-3": 20.01, "-4": 25.47, "-5": 31.34}, "formation_energy_with_fermi_level_in_mid_gap_eV": 3.64, "growth_for_these_energies": {"favours_the_defect": "most", "chemical_potentials_from_elements_at_0_K_eV": {"Mn": -0.26}, "in_equilibrium_with": ["solid Mn₅Si₃ from the Materials Project", "solid MnSiN₂ from our own calculations"]}, "unpaired_electrons": {"+2": 5, "+1": 4, "0": 3, "-1": 4, "-3": 4, "-4": 3}, "capture_of_a_carrier": {"charge_before": 2, "captures": "electron", "zero_phonon_line_eV": 2.98, "relaxation_energy_eV": 0.55, "mean_phonon_energy_meV": 88, "huang_rhys_factor": 6.3, "classical_barrier_to_nonradiative_capture_eV": 2.66, "emission_peak_if_radiative_eV": 2.43, "emission_width_at_300_K_eV": 0.54}}, "bader_charges": {"method": "Bader's partition of r²SCAN's density in our DFT code, on VASP's structures and spins, in units of e. They are usually much smaller than formal charges.", "by_the_cell's_charge": {"+2": {"guest": 1.39, "nearest_neighbours": [{"element": "Si", "count": 6, "mean_charge": 3.21, "in_the_perfect_crystal": 3.22}, {"element": "N", "count": 6, "mean_charge": -2.38, "in_the_perfect_crystal": -2.41}]}, "+1": {"guest": 0.88, "nearest_neighbours": [{"element": "Si", "count": 6, "mean_charge": 3.2, "in_the_perfect_crystal": 3.22}, {"element": "N", "count": 6, "mean_charge": -2.41, "in_the_perfect_crystal": -2.41}]}, "0": {"guest": 0.52, "nearest_neighbours": [{"element": "Si", "count": 6, "mean_charge": 3.18, "in_the_perfect_crystal": 3.22}, {"element": "N", "count": 6, "mean_charge": -2.43, "in_the_perfect_crystal": -2.41}]}, "−1": {"guest": 1.16, "nearest_neighbours": [{"element": "Si", "count": 1, "mean_charge": 0.97, "in_the_perfect_crystal": 3.22}, {"element": "N", "count": 4, "mean_charge": -2.32, "in_the_perfect_crystal": -2.41}]}, "−2": {"guest": 1.15, "nearest_neighbours": [{"element": "Si", "count": 1, "mean_charge": 0.27, "in_the_perfect_crystal": 3.22}, {"element": "N", "count": 4, "mean_charge": -2.31, "in_the_perfect_crystal": -2.41}]}, "−3": {"guest": 1.17, "nearest_neighbours": [{"element": "Si", "count": 1, "mean_charge": -0.25, "in_the_perfect_crystal": 3.22}, {"element": "N", "count": 4, "mean_charge": -2.28, "in_the_perfect_crystal": -2.41}]}, "−4": {"guest": 0.82, "nearest_neighbours": [{"element": "Si", "count": 1, "mean_charge": -0.18, "in_the_perfect_crystal": 3.22}, {"element": "N", "count": 4, "mean_charge": -2.29, "in_the_perfect_crystal": -2.41}]}}}, "second_code": {"method": "Our DFT code repeated the stable states in r²SCAN as single points on VASP's structures and spins, with its own PAW files and its own energies of the elements. It then searched each for a lower electronic state, with the spin free and the atoms held. The structures, the band edges, any change in a larger supercell and any hydrogen-like estimate are taken from the first calculation, so those aren't checked.", "levels_above_valence_band": {"(+2/+1)": {"VASP_eV": 2.79, "dft_eV": 2.78, "difference_as_percent_of_the_gap": -0.1}, "(+1/0)": {"VASP_eV": 4.29, "dft_eV": 4.29, "difference_as_percent_of_the_gap": 0.1}, "(0/−1)": {"VASP_eV": 4.75, "dft_eV": 4.73, "difference_as_percent_of_the_gap": -0.4}, "(−1/−2)": {"VASP_eV": 4.79, "dft_eV": 4.77, "difference_as_percent_of_the_gap": -0.3}, "(−2/−3)": {"VASP_eV": 5.42, "dft_eV": 5.4, "difference_as_percent_of_the_gap": -0.3}, "(−3/−4)": {"VASP_eV": 5.46, "dft_eV": 5.41, "difference_as_percent_of_the_gap": -1.0}}, "formation_energy_from_the_elements_in_mid_gap": {"VASP_eV": 3.42, "dft_eV": 3.38, "difference_as_percent": -1.1}, "search_by_charge": {"+2": "It found no state more than 0.05 eV lower.", "+1": "It found no state more than 0.05 eV lower.", "0": "It found no state more than 0.05 eV lower.", "−1": "It found no state more than 0.05 eV lower.", "−2": "It found no state more than 0.05 eV lower.", "−3": "It found no state more than 0.05 eV lower.", "−4": "It found no state more than 0.05 eV lower."}}}, "HSE06": {"method": {"name": "HSE06 supercell at one k-point, with the atoms relaxed from where r²SCAN left them after a search in PBEsol, and also from where the other hybrid did, and from the structures that were supplied afterwards, and corrected for its size, with r²SCAN's changes of energy in a larger supercell of 168 atoms", "program": "Our DFT code, after the semilocal runs in VASP 6.6.1, with our own scripts for the search, the relaxations and the size correction", "known_error": "As it's run here, against 9 measured levels of interstitials (all in Si or Ge), this method was 0.13 eV off on average, or 12% of the gap (28% at worst), where guessing mid-gap is 26% off. Any that it didn't find in the gap (2) count as at its edge. That missed our pass mark, since it lacked over a fifth of the levels. It gave no value for 1 more. The tests of the method as it's run here weren't blind: the calculation, and our rules for which values count, were refined after results on those cases had been seen, though nothing was fitted to them."}, "values": {"host_band_gap_eV": 5.77, "stable_charges": [2, 1, -1, -2, -3, -4, -5], "further_charges_may_be_stable": true, "transition_levels": [{"charges": "+2/+1", "above_valence_band_eV": 2.8, "below_conduction_band_eV": 2.97}, {"charges": "+1/-1", "above_valence_band_eV": 4.53, "below_conduction_band_eV": 1.24}, {"charges": "-1/-2", "above_valence_band_eV": 4.69, "below_conduction_band_eV": 1.08}, {"charges": "-2/-3", "above_valence_band_eV": 5.47, "below_conduction_band_eV": 0.3}, {"charges": "-3/-4", "above_valence_band_eV": 5.61, "below_conduction_band_eV": 0.15}, {"charges": "-4/-5", "above_valence_band_eV": 5.65, "below_conduction_band_eV": 0.12}], "capture_of_a_carrier": {"charge_before": 2, "captures": "electron", "zero_phonon_line_eV": 2.97, "relaxation_energy_eV": 0.56, "mean_phonon_energy_meV": 90, "huang_rhys_factor": 6.3, "classical_barrier_to_nonradiative_capture_eV": 2.57, "emission_peak_if_radiative_eV": 2.4, "emission_width_at_300_K_eV": 0.55}}}, "DD-RSH-CAM": {"method": {"name": "DD-RSH-CAM supercell at one k-point, with the atoms relaxed from where r²SCAN left them after a search in PBEsol, and also from where the other hybrid did, and from the structures that were supplied afterwards, and corrected for its size, with r²SCAN's changes of energy in a larger supercell of 168 atoms", "program": "Our DFT code, after the semilocal runs in VASP 6.6.1, with our own scripts for the search, the relaxations and the size correction", "known_error": "As it's run here, against 9 measured levels of interstitials (all in Si or Ge), this method was 0.23 eV off on average, or 20% of the gap (54% at worst), and mostly too high, where guessing mid-gap is 26% off. Any that it didn't find in the gap (2) count as at its edge. That missed our pass mark, since it lacked over a fifth of the levels. It gave no value for 1 more. The tests of the method as it's run here weren't blind: the calculation, and our rules for which values count, were refined after results on those cases had been seen, though nothing was fitted to them."}, "values": {"host_band_gap_eV": 6.87, "stable_charges": [2, 1, -1, -2, -3, -5], "transition_levels": [{"charges": "+2/+1", "above_valence_band_eV": 4.32, "below_conduction_band_eV": 2.55}, {"charges": "+1/-1", "above_valence_band_eV": 4.99, "below_conduction_band_eV": 1.88}, {"charges": "-1/-2", "above_valence_band_eV": 5.46, "below_conduction_band_eV": 1.41}, {"charges": "-2/-3", "above_valence_band_eV": 6.29, "below_conduction_band_eV": 0.58}, {"charges": "-3/-5", "above_valence_band_eV": 6.36, "below_conduction_band_eV": 0.51}], "capture_of_a_carrier": {"charge_before": 1, "captures": "hole", "zero_phonon_line_eV": 4.32, "relaxation_energy_eV": 0.65, "mean_phonon_energy_meV": 93, "huang_rhys_factor": 7.0, "classical_barrier_to_nonradiative_capture_eV": 5.19, "emission_peak_if_radiative_eV": 3.67, "emission_width_at_300_K_eV": 0.59}}}}, "formation_energy_from_the_elements_in_mid_gap": {"about": "The guest comes from its element at 0 K, and any atom that it replaces returns to its own, so no compound limits their chemical potentials. The Fermi level is in the middle of HSE06's gap, and each method has its own lowest charge there. The elements have r²SCAN's structures and magnetic orders in each method, but for weak moments and moves worth under 0.05 eV, and any change that r²SCAN found in a larger supercell is added in each. Unless it's noted otherwise, the r²SCAN and rev-vdW-DF2 values are VASP's, shifted by our DFT code's difference from it on single points in r²SCAN. The HSE06 value comes from the same code and supercells as its levels, with no dispersion forces. The rev-vdW-DF2 value comes from single points in VASP on r²SCAN's structures and spins, at each charge within 0.5 eV of the lowest in r²SCAN. HSE06's and rev-vdW-DF2's formation energies haven't been checked against measurements. HSE06's value rests on elemental Mn, and a hybrid is poorly suited to a magnetic metal.", "r²SCAN": {"program": "VASP, shifted towards our DFT code", "charge": 1, "energy_eV": 3.38}, "HSE06": {"program": "our DFT code", "charge": 1, "energy_eV": 2.85, "by_charge_with_fermi_level_at_valence_band_top_eV": {"+2": -2.84, "+1": -0.04, "−1": 9.02, "−2": 13.71, "−3": 19.18, "−4": 24.79, "−5": 30.45}}, "rev-vdW-DF2": {"program": "VASP, shifted towards our DFT code", "charge": 1, "energy_eV": 3.72}, "agreement": {"on_the_sign": "they agree", "spread_eV": 0.87, "spread_as_percent_of_the_mean_size": 26}}, "explaining_quantities": {"about": "These are for the first supercell, and the charges that came out stable, except those whose energy is only an estimate. Each functional relaxes from the last one's structure, and stops once it's predicted to gain under 8 meV more (16 in r²SCAN, after its first step), so distances may be a few hundredths of an Å off its own minimum, or still the last one's. One k-point can split bonds that should be equal, by as much as 6% for a soft centre in a narrow gap, and so a splitting of that size doesn't show a real distortion. A guest's move off its site may be false too. Orbitals are Kohn–Sham ones at the supercell's one k-point, which misses the band edges, and count from that functional's own valence-band top with no correction for the cell's charge, so they aren't transition levels. The nearest atoms needn't all be bonded.", "host_band_edges_on_r²SCAN's_structure_with_the_mean_potentials_aligned": {"r²SCAN": {"valence_band_top_eV": 0.0, "conduction_band_bottom_eV": 4.98}, "HSE06": {"valence_band_top_eV": -0.69, "conduction_band_bottom_eV": 5.08}}, "host_static_permittivity_in_r²SCAN_principal_values": [7.8, 7.8, 7.8], "r²SCAN": {"moments_and_shares": "within VASP's atomic spheres", "by_charge": {"+2": {"nearest_atoms_Å": {"N": [2.41, 2.41, 2.41, 2.41, 2.41, 2.41], "Si": [2.85, 2.85, 2.85, 2.85, 2.85, 2.85]}, "largest_move_of_a_host_atom_Å": 0.1, "the_cell's_moment_μB": 5, "moment_on_the_guest_μB": 4.5, "highest_filled_orbital": {"eV": -0.36, "percent_on_the_guest": 6}, "lowest_empty_orbital": {"eV": 2.38, "percent_on_the_guest": 95}}, "+1": {"nearest_atoms_Å": {"N": [2.45, 2.45, 2.45, 2.46, 2.46, 2.46], "Si": [2.79, 2.79, 2.81, 2.81, 2.83, 2.83]}, "largest_move_of_a_host_atom_Å": 0.06, "the_cell's_moment_μB": 4, "moment_on_the_guest_μB": 3.71, "highest_filled_orbital": {"eV": 3.08, "percent_on_the_guest": 92}, "lowest_empty_orbital": {"eV": 3.88, "percent_on_the_guest": 88}}, "0": {"no_atom_moved_in_this_functional": true, "nearest_atoms_Å": {"N": [2.46, 2.46, 2.47, 2.47, 2.47, 2.48], "Si": [2.76, 2.76, 2.76, 2.76, 2.76, 2.76]}, "largest_move_of_a_host_atom_Å": 0.06, "the_cell's_moment_μB": 3, "moment_on_the_guest_μB": 3.03, "highest_filled_orbital": {"eV": 3.68, "percent_on_the_guest": 84}, "lowest_empty_orbital": {"eV": 5.04, "percent_on_the_guest": 54}}, "-1": {"no_atom_moved_in_this_functional": true, "nearest_atoms_Å": {"N": [1.91, 1.92, 2.03, 2.19], "Si": [2.29]}, "largest_move_of_a_host_atom_Å": 2.06, "the_cell's_moment_μB": 4, "moment_on_the_guest_μB": 3.85, "highest_filled_orbital": {"eV": 2.22, "percent_on_the_guest": 42}, "lowest_empty_orbital": {"eV": 4.31, "percent_on_the_guest": 16}}, "-3": {"nearest_atoms_Å": {"N": [1.97, 1.99, 2.01, 2.04], "Si": [2.31]}, "largest_move_of_a_host_atom_Å": 2.33, "the_cell's_moment_μB": 4, "moment_on_the_guest_μB": 3.75, "highest_filled_orbital": {"eV": 2.77, "percent_on_the_guest": 12}, "lowest_empty_orbital": {"eV": 4.29, "percent_on_the_guest": 75}}, "-4": {"nearest_atoms_Å": {"N": [1.93, 1.94, 2.03, 2.29], "Si": [2.25]}, "largest_move_of_a_host_atom_Å": 2.2, "the_cell's_moment_μB": 3, "moment_on_the_guest_μB": 2.97, "highest_filled_orbital": {"eV": 2.79, "percent_on_the_guest": 73}, "lowest_empty_orbital": {"eV": 4.81, "percent_on_the_guest": 43}}}}, "HSE06": {"moments_and_shares": "Hirshfeld's and Voronoi's, in our DFT code", "by_charge": {"+2": {"no_atom_moved_in_this_functional": true, "nearest_atoms_Å": {"N": [2.41, 2.41, 2.41, 2.41, 2.41, 2.41], "Si": [2.85, 2.85, 2.85, 2.85, 2.85, 2.85]}, "largest_move_of_a_host_atom_Å": 0.1, "the_cell's_moment_μB": 5, "moment_on_the_guest_μB": 4.57, "highest_filled_orbital": {"eV": -0.39, "percent_on_the_guest": 1}, "lowest_empty_orbital": {"eV": 3.92, "percent_on_the_guest": 75}}, "+1": {"no_atom_moved_in_this_functional": true, "nearest_atoms_Å": {"N": [2.45, 2.45, 2.45, 2.46, 2.46, 2.46], "Si": [2.79, 2.79, 2.81, 2.81, 2.83, 2.83]}, "largest_move_of_a_host_atom_Å": 0.06, "the_cell's_moment_μB": 4, "moment_on_the_guest_μB": 3.74, "highest_filled_orbital": {"eV": 3.0, "percent_on_the_guest": 77}, "lowest_empty_orbital": {"eV": 5.46, "percent_on_the_guest": 46}}, "-1": {"nearest_atoms_Å": {"N": [1.92, 1.92, 2.03, 2.18], "Si": [2.32]}, "largest_move_of_a_host_atom_Å": 2.09, "the_cell's_moment_μB": 4, "moment_on_the_guest_μB": 3.96, "highest_filled_orbital": {"eV": 2.62, "percent_on_the_guest": 20}, "lowest_empty_orbital": {"eV": 5.2, "percent_on_the_guest": 5}}, "-2": {"nearest_atoms_Å": {"N": [1.97, 1.97, 1.97, 2.11], "Si": [2.28]}, "largest_move_of_a_host_atom_Å": 2.23, "the_cell's_moment_μB": 3, "moment_on_the_guest_μB": 3.83, "highest_filled_orbital": {"eV": 2.92, "percent_on_the_guest": 1}, "lowest_empty_orbital": {"eV": 5.09, "percent_on_the_guest": 1}}, "-3": {"nearest_atoms_Å": {"N": [1.98, 1.99, 2.02, 2.05], "Si": [2.36]}, "largest_move_of_a_host_atom_Å": 2.36, "the_cell's_moment_μB": 4, "moment_on_the_guest_μB": 3.87, "highest_filled_orbital": {"eV": 3.06, "percent_on_the_guest": 8}, "lowest_empty_orbital": {"eV": 5.62, "percent_on_the_guest": 13}}, "-4": {"nearest_atoms_Å": {"N": [1.93, 1.94, 2.02, 2.29], "Si": [2.28]}, "largest_move_of_a_host_atom_Å": 2.21, "the_cell's_moment_μB": 3, "moment_on_the_guest_μB": 2.97, "highest_filled_orbital": {"eV": 3.01, "percent_on_the_guest": 3}, "lowest_empty_orbital": {"eV": 5.7, "percent_on_the_guest": 19}}, "-5": {"nearest_atoms_Å": {"N": [2.0, 2.02, 2.03, 2.03], "Si": [2.34]}, "largest_move_of_a_host_atom_Å": 2.42, "the_cell's_moment_μB": 4, "moment_on_the_guest_μB": 3.91, "highest_filled_orbital": {"eV": 2.63, "percent_on_the_guest": 9}, "lowest_empty_orbital": {"eV": 4.69, "percent_on_the_guest": 14}}}}, "DD-RSH-CAM": {"moments_and_shares": "Hirshfeld's and Voronoi's, in our DFT code", "by_charge": {"+2": {"no_atom_moved_in_this_functional": true, "nearest_atoms_Å": {"N": [2.41, 2.41, 2.41, 2.41, 2.41, 2.41], "Si": [2.85, 2.85, 2.85, 2.85, 2.85, 2.85]}, "largest_move_of_a_host_atom_Å": 0.1, "the_cell's_moment_μB": 5, "moment_on_the_guest_μB": 4.65, "highest_filled_orbital": {"eV": -0.42, "percent_on_the_guest": 0}, "lowest_empty_orbital": {"eV": 6.09, "percent_on_the_guest": 52}}, "+1": {"no_atom_moved_in_this_functional": true, "nearest_atoms_Å": {"N": [2.45, 2.45, 2.45, 2.45, 2.46, 2.46], "Si": [2.79, 2.79, 2.81, 2.81, 2.83, 2.83]}, "largest_move_of_a_host_atom_Å": 0.06, "the_cell's_moment_μB": 4, "moment_on_the_guest_μB": 3.87, "highest_filled_orbital": {"eV": 3.64, "percent_on_the_guest": 73}, "lowest_empty_orbital": {"eV": 6.92, "percent_on_the_guest": 26}}, "-1": {"nearest_atoms_Å": {"N": [1.92, 1.96, 2.05, 2.17]}, "largest_move_of_a_host_atom_Å": 2.15, "the_cell's_moment_μB": 4, "moment_on_the_guest_μB": 4.3, "highest_filled_orbital": {"eV": 3.02, "percent_on_the_guest": 8}, "lowest_empty_orbital": {"eV": 6.28, "percent_on_the_guest": 3}}, "-2": {"nearest_atoms_Å": {"N": [1.97, 1.99, 1.99, 2.12], "Si": [2.4]}, "largest_move_of_a_host_atom_Å": 2.3, "the_cell's_moment_μB": 3, "moment_on_the_guest_μB": 4.21, "highest_filled_orbital": {"eV": 3.14, "percent_on_the_guest": 9}, "lowest_empty_orbital": {"eV": 6.23, "percent_on_the_guest": 1}}, "-3": {"nearest_atoms_Å": {"N": [1.99, 2.02, 2.05, 2.08], "Si": [2.42]}, "largest_move_of_a_host_atom_Å": 2.37, "the_cell's_moment_μB": 4, "moment_on_the_guest_μB": 4.21, "highest_filled_orbital": {"eV": 3.34, "percent_on_the_guest": 6}, "lowest_empty_orbital": {"eV": 6.61, "percent_on_the_guest": 9}}, "-5": {"nearest_atoms_Å": {"N": [2.02, 2.05, 2.06, 2.06], "Si": [2.41]}, "largest_move_of_a_host_atom_Å": 2.45, "the_cell's_moment_μB": 4, "moment_on_the_guest_μB": 4.27, "highest_filled_orbital": {"eV": 2.81, "percent_on_the_guest": 5}, "lowest_empty_orbital": {"eV": 5.78, "percent_on_the_guest": 7}}}}}, "structure": {"host": {"relaxed_in": "r²SCAN", "relaxed_by": "our DFT code", "cell": {"a": 7.606, "c": 2.906}, "sites": [["Si", "6h", 0.1754, 0.406, 0.25], ["N", "2c", "1/3", "2/3", 0.25], ["N", "6h", 0.3303, 0.2991, 0.25]], "starting_structure": "a measured one from the Crystallography Open Database"}, "defect_in_r²SCAN": {"supercell_vectors_Å": [[3.803, -6.587, 5.812], [-7.606, 0.0, 5.812], [-3.803, -6.587, -5.812]], "the_16_nearest_atoms_from_the_guest_by_charge_Å": {"+2": [["N", -2.29, 0.2, 0.71], ["N", 2.29, -0.2, -0.71], ["N", -1.32, -1.88, -0.72], ["N", 0.97, -2.08, 0.72], ["N", 1.32, 1.89, 0.72], ["N", -0.97, 2.08, -0.72], ["Si", 0.23, -2.74, -0.75], ["Si", 2.48, -1.17, 0.75], ["Si", -2.26, -1.57, 0.75], ["Si", -0.23, 2.74, 0.75], ["Si", -2.48, 1.17, -0.75], ["Si", 2.26, 1.57, -0.75], ["N", 1.01, -2.18, -2.18], ["N", -2.39, 0.21, -2.18], ["N", 2.39, -0.21, 2.18], ["N", 1.38, 1.97, -2.18]], "+1": [["N", -1.34, -1.92, -0.73], ["N", 1.34, 1.92, 0.73], ["N", -2.34, 0.22, 0.72], ["N", -0.99, 2.13, -0.73], ["N", 2.34, -0.22, -0.72], ["N", 1.0, -2.12, 0.73], ["Si", -2.21, -1.53, 0.74], ["Si", 2.21, 1.53, -0.74], ["Si", 0.23, -2.7, -0.74], ["Si", -0.23, 2.7, 0.75], ["Si", -2.47, 1.17, -0.74], ["Si", 2.47, -1.17, 0.75], ["N", -2.4, 0.21, -2.18], ["N", 2.4, -0.21, 2.19], ["N", 1.38, 1.98, -2.19], ["N", -1.38, -1.98, 2.2]], "0": [["N", -1.36, -1.92, -0.74], ["N", 1.36, 1.92, 0.74], ["N", -0.98, 2.14, -0.74], ["N", 0.99, -2.14, 0.74], ["N", -2.35, 0.22, 0.75], ["N", 2.35, -0.22, -0.75], ["Si", -2.4, 1.13, -0.74], ["Si", -2.18, -1.51, 0.75], ["Si", -0.22, 2.65, 0.75], ["Si", 0.23, -2.65, -0.75], ["Si", 2.4, -1.13, 0.74], ["Si", 2.18, 1.51, -0.75], ["N", -1.38, -1.99, 2.21], ["N", 1.38, 1.99, -2.21], ["N", -1.04, 2.2, 2.21], ["N", -2.42, 0.2, -2.21]], "-1": [["N", 0.92, -0.38, -1.63], ["N", -1.86, -0.46, 0.19], ["N", 1.06, 0.05, 1.73], ["N", -0.15, 2.17, 0.22], ["Si", 1.63, 1.51, 0.55], ["N", -0.23, -2.75, 0.15], ["Si", 0.0, 0.3, -2.81], ["Si", -1.88, -2.1, 0.16], ["Si", 2.48, -0.9, -1.37], ["Si", 0.04, 0.37, 3.06], ["Si", 2.51, -0.9, 1.64], ["Si", -3.05, 0.67, 0.15], ["N", -1.61, -0.34, -2.75], ["Si", -0.22, 3.01, -1.28], ["N", 3.3, -0.45, 0.14], ["N", -0.18, 2.05, -2.74]], "-2": [["N", -0.78, 0.54, 1.7], ["N", -0.79, 0.51, -1.71], ["N", 1.88, 0.56, -0.02], ["N", 0.23, -2.11, 0.0], ["Si", -1.65, -1.6, 0.0], ["Si", 0.08, -0.18, 2.92], ["N", 0.32, 2.91, 0.0], ["Si", 1.93, 2.21, -0.01], ["Si", 0.07, -0.18, -2.93], ["Si", -2.36, 1.01, 1.5], ["Si", -2.37, 1.01, -1.5], ["Si", 3.1, -0.54, -0.01], ["N", -3.21, 0.56, 0.0], ["Si", 0.31, -2.94, -1.48], ["Si", 0.31, -2.94, 1.48], ["N", 1.69, 0.46, 2.9]], "-3": [["N", 0.71, -0.64, 1.73], ["N", -1.91, -0.58, 0.01], ["N", 0.49, -0.83, -1.76], ["N", -0.37, 2.01, -0.05], ["Si", 1.92, 1.26, -0.19], ["Si", 2.17, -0.77, -1.46], ["Si", -0.13, 0.13, 2.93], ["Si", -0.21, 0.1, -2.95], ["Si", 2.32, -1.02, 1.51], ["N", -0.38, -2.95, 0.0], ["Si", -1.97, -2.23, -0.01], ["Si", -3.14, 0.51, 0.0], ["Si", -0.35, 2.84, 1.41], ["Si", -0.36, 2.87, -1.48], ["N", 3.24, -0.6, 0.07], ["N", -0.31, 1.88, 2.87]], "-4": [["N", 0.39, -0.49, 1.83], ["N", 0.35, -0.5, -1.84], ["N", -2.01, -0.28, 0.01], ["Si", 1.62, 1.56, -0.02], ["N", -0.35, 2.26, -0.03], ["Si", 2.0, -0.54, -1.33], ["Si", 2.03, -0.56, 1.31], ["N", -0.54, -2.66, -0.01], ["Si", -2.12, -1.93, 0.0], ["Si", -0.35, 0.42, 2.97], ["Si", -0.36, 0.43, -2.98], ["N", 3.28, -0.4, -0.02], ["Si", 0.36, -2.96, 1.46], ["Si", 0.34, -2.95, -1.49], ["Si", -3.25, 0.79, 0.01], ["N", 1.95, -2.37, -1.45]]}}}, "notes": {"on all the methods": ["Charges from +5 to −5 were calculated, in a supercell of 84 atoms whose images lie 9.6 Å apart. There, at one mean-value k-point, away from Γ, VASP relaxed 161 defect structures with PBEsol, and then, with r²SCAN, the best at each charge that the defect held. A relaxation stops, often at its first step in the second functional, once it is predicted to gain under 4 meV more in the first or 8 meV in the second (16 after its first step), and that gain is counted. One that runs out of steps may have up to 50 meV left. The size correction (after Kumagai and Oba) uses a static permittivity of 7.7 to 7.8 by axis. Of the structures in PBEsol, 84 began from random places, at charges of +2, +1, 0, −1, −2, −3 and −4. Where PBEsol left other forms near the best there, the lowest few were relaxed in r²SCAN too. Last, 15 in PBEsol began from the best structure of a nearby charge. That stage, with its finds carried to nearby charges, lowered the first supercell's own state by 0.81 eV at −2 and 0.24 eV at −3. Since the first supercell's size can decide between close structures, four more of them, at charges of +2, +1, 0 and −3, were relaxed in r²SCAN in a larger one too. No clearly lower state came of that. After all that, five more structures were supplied, since other runs of ours suggested a lower state or a further stable charge. At −1, −3, −4 and −5 there were four that we had reached by relaxations, at this charge or others, from a starting structure with the guest in a host atom's place and that atom beside it. At −2 there was one that we had reached by relaxations, at this charge or others, from a structure that our searches by DFT had found for another guest in this crystal. Each was relaxed in r²SCAN in the first supercell and, if it was sound there, in the larger one, which decides. That lowered r²SCAN's own state by 0.73 eV at −1, 0.62 eV at −2, 0.64 eV at −3, 0.75 eV at −4 and 1.59 eV at −5. Each form that we had reached so was also tried in PBEsol at any nearby charge where it seemed promising, and only the best were supplied.", "But for what was supplied, only its likeliest places and some random ones were calculated, so a lower one may have been missed.", "A guest that takes a host atom's site, and leaves that atom between the others, can count as this defect too, but the search often misses such forms. The values aren't compared with those of the two as separate defects, which may cost less.", "Only the nearest neighbours are listed, so longer bonds may be left out.", "Every value leaves out spin–orbit coupling, which in r²SCAN hardly changes the host's gap.", "The host was relaxed with its symmetry kept. On a coarser k-mesh that both codes took, VASP's gap with the supercell's PAW files differs from our DFT code's in HSE06 by −0.003 eV (−0.1%), and in DD-RSH-CAM by +0.005 eV (+0.1%).", "DD-RSH-CAM's share of exact exchange comes from the electronic permittivity in r²SCAN, and wasn't made self-consistent. Fitted to the screening in the random-phase approximation on r²SCAN's bands, its inverse range is 1.46 Å⁻¹.", "The search can still miss a lower structure. In 91 settled defects of a random sample, twelve further random starting structures at each charge that they held lowered the least energy at some Fermi level by over 0.1 eV in 11, in r²SCAN's first supercell. The median of those falls was 0.4 eV (17% of the gap), and the largest 1.9 eV. Counting unstable charges too, 27 of 424 states fell by over 0.1 eV. This record's values include no such further random structures.", "At a charge of −3, the stage with random starts replaced the search's earlier state, for a gain of under 0.5 eV. That earlier state may not have gone on to any larger supercell or hybrid, where it could be the lower. ", "To scale any error here, 0.1 eV is 1.7% of this crystal's gap in HSE06. The tests and other runs of ours that the methods' notes cite mostly used earlier builds of the programs."], "on r²SCAN": ["Aligned by the mean electrostatic potential, HSE06's valence-band top lies 0.69 eV below r²SCAN's, and its conduction-band bottom 0.10 eV above r²SCAN's, whose gap is 4.98 eV with the supercell's settings. Unless it is said below, a deep level stays put while those edges move, so its depth changes by that edge's shift.", "With r²SCAN, VASP also relaxed the states that are stable or nearly so in a larger supercell, of 168 atoms whose images lie 13.2 Å apart, and corrected them likewise. That changed their energies by +0.04 eV at +2, +0.01 eV at +1, 0.00 eV at 0, −0.01 eV at −1, −0.04 eV at −2, +0.09 eV at −3, +0.07 eV at −4 and +0.57 eV at −5. The results include those changes, while the structures and the relaxation that follows a capture are the first cell's. Any other charge takes the change of the nearest one that was repeated. Counting from the valence-band top, the first cell alone gave (+2/+1) at 2.81 eV; (+1/0) at 4.29 eV; (0/−1) at 4.77 eV; (−1/−2) at 4.82 eV; (−2/−3) at 5.29 eV; (−3/−5) at 5.43 eV. A still larger cell might move (−2/−3) by up to as much again, either way.", "At a charge of +2, with five unpaired electrons and 96% of the atoms' spin on one Mn, it has 6 N at 2.41 Å and 6 Si at 2.85 Å. At a charge of +1, with four unpaired electrons and 97% of the atoms' spin on one Mn, it has 6 N at 2.45 Å and 6 Si at 2.79 to 2.83 Å. At a charge of −1, with four unpaired electrons and 91% of the atoms' spin on one Mn, it has 4 N at 1.91 to 2.19 Å and 1 Si at 2.29 Å, and one Si atom has moved 2.1 Å away from it.", "From its element at 0 K, whatever else that would form, it costs 0.26 eV less.", "At a charge of +2 the defect can capture an electron from the conduction-band bottom, which frees 2.98 eV. The atoms then move, by 0.8 amu^½ Å in mass-weighted distance, and give 0.55 eV to phonons, so the emission peaks at 2.43 eV. Of that relaxation, 0.24 eV is the correction for the cell's size, mostly for the ions' polarisation beyond it. The motion and its forces are only those within the cell. By the forces that set off that motion, the phonons' mean energy is 88 meV, and so the Huang–Rhys factor is 6.3. That makes the band 0.52 eV wide at half its height in the cold, and 0.54 eV at 300 K. The two states' parabolas cross 2.7 eV up, which is the classical barrier to capture without light. Any error in HSE06's gap passes into these energies. Stiff modes rule the phonons' mean energy, so the Huang–Rhys factor is a lower bound. This isn't the light of a transition within Mn's own d or f shells, which wasn't calculated. The electron is taken from its band's edge, though by this method it first traps itself in this crystal, by perhaps 0.28 eV, which would lower the zero-phonon line by as much. In our tests of an earlier version of this method in GaN, emission peaks were 0.15 to 0.9 eV too low, or 4 to 26% of its gap.", "At a charge of +5 at least one starting structure didn't settle, or moved atoms too far out for this cell, and is left out. Where Mn has a partly filled d or f shell, its levels are less sure, since r²SCAN misplaces such a shell.", "No formation energy is given at a charge of +3, where the spin that lay lowest in PBEsol had some of its charge in a band, so that the one that was kept may be an excited state.", "N₂ is taken as no richer than at 1000 K and 1 bar, and all else is at 0 K. With the Fermi level less than 1.02 eV above the valence-band top its energy is below zero, so it would form until it had pushed the Fermi level back.", "The size correction reaches 4.1 eV in the first supercell, so the energy at a charge of −3, −4 and −5 is less sure. By this method, the last electron at a charge of −3 and −4 is bound hardly more deeply, if at all, than one that traps itself in the perfect crystal, which gains perhaps 0.28 eV with its self-interaction avoided. So it may belong or pass to the host, and those charges may not be stable. The charges −1 and −3 are stable by 0.02 eV at most, which is within this method's error, so they may not all be stable. Its structure at a charge of −3 and −4 isn't described here, and may differ by bonds that are broken or made. HSE06 often makes so wide a gap too narrow, by a few tenths of an eV or, in the widest, by over 2 eV, so levels may lie further from one edge or both than is given, and one just inside the true gap may be missed. The edges' error also passes into the formation energies of charged states, and of those with a shallow or localised carrier.", "The chemical potentials rest on energies at 0 K in r²SCAN, by our DFT code, of the elements, the host and any competing phases, each relaxed within its symmetry and searched for lower magnetic states in small cells. Those phases were picked from lists of known and predicted crystals by earlier calculations and learned potentials' estimates, so one may have been missed. Unmeasured cells that seem to be only the host with a little of the guest weren't counted.", "At a charge of −1, −2, −3 and −4 it has in effect taken one Si's site in the first supercell, so the atom without a site is the host's."], "on HSE06": ["Our DFT code then relaxed the perfect cell and 18 of the defect's structures in HSE06, on the same lattice. The perfect cell's atoms hardly moved. The valence-band top and the gap of 5.77 eV are HSE06's by our DFT code for the crystal's own cell, whose atoms were relaxed likewise, but on a k-mesh and with its symmetry kept. That hardly changed the gap.", "At each structure's end our DFT code searched for a lower electronic state, with the net spin free. The atoms were held in that search, so it can miss a state that is lower only once they have moved. At a charge of +3 it found a state 1.09 eV lower, with a net moment of 4.0 μB, which isn't counted, since a carrier is in a band or a wide orbital there, which gains too much by exchange with itself in so small a cell. At a charge of −2 the state that counts is that search's, with three unpaired electrons, and lies 0.11 eV below the state with five unpaired electrons from which the search began, which is part of its gain on relaxing.", "At a charge of −1 the defect was also relaxed from the structure and spin that it has in DD-RSH-CAM, which gave a lower state than it had until then. At a charge of −2 the defect was also relaxed from the structure and spin that it has in DD-RSH-CAM, which gave a lower state than it had until then. Last, this hybrid relaxed the defect straight from each supplied structure. At −1, −2, −3, −4 and −5 that gave the state that counts, whose gain on relaxing is from there.", "With r²SCAN, VASP also relaxed the states that are stable or nearly so in a larger supercell, of 168 atoms whose images lie 13.2 Å apart, and corrected them likewise. That changed their energies by +0.04 eV at +2, +0.01 eV at +1, 0.00 eV at 0, −0.01 eV at −1, −0.04 eV at −2, +0.09 eV at −3, +0.07 eV at −4 and +0.57 eV at −5. HSE06 wasn't run in that cell, and its energies at those charges are given the same changes. A still larger cell might move a level by up to as much again, either way. Any other charge takes the change of the nearest one that was repeated.", "As the Fermi level rises through the gap, the defect's charge goes from +2 to +1, then −1, then −2, then −3, then −4, then −5. (+2/+1) lies 2.80 eV above the valence-band top and 2.97 eV below the conduction-band bottom. (+1/−1) lies 4.53 eV above the valence-band top and 1.24 eV below the conduction-band bottom. It takes more than one electron at once, but there the charge 0 lies 0.09 eV higher, so near that a negative U isn't shown. (−1/−2) lies 4.69 eV above the valence-band top and 1.08 eV below the conduction-band bottom. (−2/−3) lies 5.47 eV above the valence-band top and 0.30 eV below the conduction-band bottom. (−3/−4) lies 5.61 eV above the valence-band top and 0.15 eV below the conduction-band bottom. (−4/−5) lies 5.65 eV above the valence-band top and 0.12 eV below the conduction-band bottom.", "Counting from the valence-band top, the study from r²SCAN's energies, in the same gap, has (+2/+1) at 2.79 eV; (+1/0) at 4.28 eV; (0/−1) at 4.75 eV; (−1/−2) at 4.79 eV; (−2/−3) at 5.42 eV; (−3/−4) at 5.46 eV.", "At a charge of +2, with five unpaired electrons and 91% of the atoms' spin on one Mn, it has 6 N at 2.41 Å and 6 Si at 2.85 Å. At a charge of +1, with four unpaired electrons and 93% of the atoms' spin on one Mn, it has 6 N at 2.45 Å and 6 Si at 2.79 to 2.83 Å. At a charge of −1, with four unpaired electrons and 83% of the atoms' spin on one Mn, it has 4 N at 1.92 to 2.18 Å and 1 Si at 2.32 Å, and one Si atom has moved 2.1 Å away from it. At a charge of −2, with three unpaired electrons and 75% of the atoms' spin on one Mn, it has 4 N at 1.97 to 2.11 Å and 1 Si at 2.28 Å, and one Si atom has moved 2.2 Å away from it. At a charge of −3, with four unpaired electrons and 84% of the atoms' spin on one Mn, it has 4 N at 1.98 to 2.05 Å and 1 Si at 2.36 Å, and one Si atom has moved 2.4 Å away from it.", "The defect's own relaxation in HSE06 gained 0.02 eV at +3, 0.00 eV at +2, 0.00 eV at +1, 0.01 eV at 0, 0.01 eV at −1, 0.12 eV at −2, 0.01 eV at −3, 0.01 eV at −4 and 0.06 eV at −5.", "At a charge of +2 the defect can capture an electron from the conduction-band bottom, which frees 2.97 eV. The atoms then move, by 0.8 amu^½ Å in mass-weighted distance, and give 0.56 eV to phonons, so the emission peaks at 2.40 eV. Of that relaxation, 0.24 eV is the correction for the cell's size, mostly for the ions' polarisation beyond it. The motion and its forces are only those within the cell. By the forces that set off that motion, the phonons' mean energy is 90 meV, and so the Huang–Rhys factor is 6.3. That makes the band 0.53 eV wide at half its height in the cold, and 0.55 eV at 300 K. The two states' parabolas cross 2.6 eV up, which is the classical barrier to capture without light. Any error in HSE06's gap passes into these energies. Stiff modes rule the phonons' mean energy, so the Huang–Rhys factor is a lower bound. This isn't the light of a transition within Mn's own d or f shells, which wasn't calculated. This hybrid's light, as it's calculated here, wasn't checked against measurement.", "At a charge of +5 at least one starting structure didn't settle, or moved atoms too far out for this cell, and is left out. Where Mn has a partly filled d or f shell, its levels are less sure, since its starting structures and spins come mostly from semilocal functionals, and a hybrid too can misplace such a shell. That near the conduction-band bottom, and at so high a charge, (−2/−3), (−3/−4) and (−4/−5) may not lie in the gap at all, given the error of the correction for the cell's size. At a charge of −5 the correction for the cell's size is 5.1 eV. It takes the charge as a point, and hasn't been tested here at so high a charge, so what rests on that state is less sure than usual.", "The charges −3 and −4 are stable by 0.07 eV at most, which is within this method's error, so they may not all be stable. In the study in r²SCAN, the last electron at a charge of −3, −4 and −5 is bound hardly more deeply, if at all, than one that traps itself in the perfect crystal, which gains perhaps 0.28 eV with its self-interaction avoided. So it may belong or pass to the host, and those charges may not be stable. HSE06 often makes so wide a gap too narrow, by a few tenths of an eV or, in the widest, by over 2 eV, so levels may lie further from one edge or both than is given, and one just inside the true gap may be missed.", "At a charge of −1, −2, −3, −4 and −5 it has in effect taken one Si's site in the first supercell, so the atom without a site is the host's."], "on DD-RSH-CAM": ["Our DFT code then relaxed the perfect cell and 18 of the defect's structures in DD-RSH-CAM, on the same lattice. The perfect cell's atoms moved by up to 0.01 Å, which gained 0.00 eV, and the defect's structures were given the same moves beforehand. The valence-band top and the gap of 6.87 eV are DD-RSH-CAM's by our DFT code for the crystal's own cell, whose atoms were relaxed likewise, but on a k-mesh and with its symmetry kept. That hardly changed the gap. DD-RSH-CAM's share of exact exchange falls from 100% at short range to 25% at long range, which is the inverse of the crystal's electronic permittivity, and is half way between at 0.3 Å.", "At each structure's end our DFT code searched for a lower electronic state, with the net spin free. The atoms were held in that search, so it can miss a state that is lower only once they have moved. At a charge of +3 the state that counts is that search's, with four unpaired electrons, and lies 3.01 eV below the state with two unpaired electrons from which the search began, which is part of its gain on relaxing. At a charge of −2 the state that counts is that search's, with three unpaired electrons, and lies 0.12 eV below the state with five unpaired electrons from which the search began, which is part of its gain on relaxing.", "At a charge of −2 the defect was also relaxed from the structure and spin that it has in HSE06, which gave no clearly lower state that it holds tightly. Last, this hybrid relaxed the defect straight from each supplied structure. At −1, −2, −3, −4 and −5 that gave the state that counts, whose gain on relaxing is from there.", "With r²SCAN, VASP also relaxed the states that are stable or nearly so in a larger supercell, of 168 atoms whose images lie 13.2 Å apart, and corrected them likewise. That changed their energies by +0.04 eV at +2, +0.01 eV at +1, 0.00 eV at 0, −0.01 eV at −1, −0.04 eV at −2, +0.09 eV at −3, +0.07 eV at −4 and +0.57 eV at −5. DD-RSH-CAM wasn't run in that cell, and its energies at those charges are given the same changes. A still larger cell might move a level by up to as much again, either way. Any other charge takes the change of the nearest one that was repeated.", "As the Fermi level rises through the gap, the defect's charge goes from +2 to +1, then −1, then −2, then −3, then −5. (+2/+1) lies 4.32 eV above the valence-band top and 2.55 eV below the conduction-band bottom. (+1/−1) lies 4.99 eV above the valence-band top and 1.88 eV below the conduction-band bottom. It takes more than one electron at once (negative U), and there the charge 0 lies 0.96 eV higher. (−1/−2) lies 5.46 eV above the valence-band top and 1.41 eV below the conduction-band bottom. (−2/−3) lies 6.29 eV above the valence-band top and 0.58 eV below the conduction-band bottom. (−3/−5) lies 6.36 eV above the valence-band top and 0.51 eV below the conduction-band bottom. It takes more than one electron at once (negative U), and there the charge −4 lies 0.70 eV higher.", "Counting from the valence-band top, the study from r²SCAN's energies, in HSE06's gap of 5.8 eV, has (+2/+1) at 2.79 eV; (+1/0) at 4.28 eV; (0/−1) at 4.75 eV; (−1/−2) at 4.79 eV; (−2/−3) at 5.42 eV; (−3/−4) at 5.46 eV. That puts (+2/+1) 2.98 eV, (+1/0) 1.48 eV, (0/−1) 1.02 eV, (−1/−2) 0.97 eV, (−2/−3) 0.34 eV and (−3/−4) 0.30 eV below HSE06's conduction-band bottom.", "At a charge of +2, with five unpaired electrons and 93% of the atoms' spin on one Mn, it has 6 N at 2.41 Å and 6 Si at 2.85 Å. At a charge of +1, with four unpaired electrons and 95% of the atoms' spin on one Mn, it has 6 N at 2.45 Å and 6 Si at 2.79 to 2.83 Å. At a charge of −1, with four unpaired electrons and 83% of the atoms' spin on one Mn, it has 4 N at 1.92 to 2.17 Å, and one Si atom has moved 2.2 Å away from it. At a charge of −3, with four unpaired electrons and 85% of the atoms' spin on one Mn, it has 4 N at 1.99 to 2.08 Å, and one Si atom has moved 2.4 Å away from it.", "The defect's own relaxation in DD-RSH-CAM gained 3.04 eV at +3, 0.00 eV at +2, 0.00 eV at +1, 0.01 eV at 0, 0.12 eV at −1, 0.21 eV at −2, 0.11 eV at −3, 0.09 eV at −4 and 0.28 eV at −5.", "At a charge of +1 the defect can capture a hole from the valence-band top, which frees 4.32 eV. The atoms then move, by 0.8 amu^½ Å in mass-weighted distance, and give 0.65 eV to phonons, so the emission peaks at 3.67 eV. Of that relaxation, 0.25 eV is the correction for the cell's size, mostly for the ions' polarisation beyond it. The motion and its forces are only those within the cell. By the forces that set off that motion, the phonons' mean energy is 93 meV, and so the Huang–Rhys factor is 7.0. That makes the band 0.58 eV wide at half its height in the cold, and 0.59 eV at 300 K. The two states' parabolas cross 5.2 eV up, which is the classical barrier to capture without light. Any error in DD-RSH-CAM's gap passes into these energies. Stiff modes rule the phonons' mean energy, so the Huang–Rhys factor is a lower bound. This isn't the light of a transition within Mn's own d or f shells, which wasn't calculated. This hybrid's light, as it's calculated here, wasn't checked against measurement.", "At a charge of +5 at least one starting structure didn't settle, or moved atoms too far out for this cell, and is left out. Where Mn has a partly filled d or f shell, its levels are less sure, since its starting structures and spins come mostly from semilocal functionals, and a hybrid too can misplace such a shell. At a charge of −5 the correction for the cell's size is 5.1 eV. It takes the charge as a point, and hasn't been tested here at so high a charge, so what rests on that state is less sure than usual.", "In the study in r²SCAN, the last electron at a charge of −3 and −5 is bound hardly more deeply, if at all, than one that traps itself in the perfect crystal, which gains perhaps 0.28 eV with its self-interaction avoided. So it may belong or pass to the host, and those charges may not be stable.", "At a charge of −1, −2, −3 and −5 it has in effect taken one Si's site in the first supercell, so the atom without a site is the host's."]}, "run_times": ["HSE06 single point, with a search for lower states, in our DFT code (84 atoms): 217 s on 8 vCPUs (AMD EPYC).", "HSE06 relaxation, with a search for lower states, in our DFT code (84 atoms): 79 s on 8 vCPUs (AMD EPYC).", "HSE06 band edges of the host in our DFT code (14 atoms): 9 s on 16 vCPUs (AMD EPYC).", "HSE06 relaxation of the host's own cell in our DFT code (14 atoms): 15 s on 8 vCPUs (AMD EPYC).", "HSE06 band edges of the host in our DFT code (14 atoms): 36 s on 8 vCPUs (Intel Xeon).", "HSE06 relaxation, with a search for lower states, in our DFT code, 13 runs (85 atoms): 18 to 40 s each on one H200.", "DD-RSH-CAM single point, with a search for lower states, in our DFT code (84 atoms): 264 s on 8 vCPUs (AMD EPYC).", "DD-RSH-CAM relaxation, with a search for lower states, in our DFT code (84 atoms): 142 s on 8 vCPUs (AMD EPYC).", "DD-RSH-CAM band edges of the host in our DFT code (14 atoms): 12 s on 16 vCPUs (AMD EPYC).", "DD-RSH-CAM relaxation of the host's own cell in our DFT code (14 atoms): 55 s on 8 vCPUs (Intel Xeon).", "DD-RSH-CAM band edges of the host in our DFT code (14 atoms): 49 s on 8 vCPUs (Intel Xeon).", "DD-RSH-CAM relaxation, with a search for lower states, in our DFT code, 13 runs (85 atoms): 25 to 91 s each on one H200.", "HSE06 relaxation, with a search for lower states, in our DFT code, 5 runs (85 atoms): 17 to 28 s each on one H100.", "HSE06 single point, with a search for lower states, in our DFT code (85 atoms): 20 s on one H200.", "DD-RSH-CAM relaxation, with a search for lower states, in our DFT code, 5 runs (85 atoms): 32 to 53 s each on one H100.", "DD-RSH-CAM single point, with a search for lower states, in our DFT code (85 atoms): 23 s on one H200.", "HSE06 single point of a reference in our DFT code (29 atoms): 1,140 s on 8 vCPUs (AMD EPYC).", "r²SCAN single point, with a search for lower states, in our DFT code, 8 runs (84 to 85 atoms): 31 to 251 s each on 8 vCPUs (AMD EPYC, AMD EPYC 9755, Intel Xeon).", "r²SCAN single point of a reference in our DFT code (29 atoms): 81 s on 8 vCPUs (AMD EPYC)."]}